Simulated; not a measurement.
{"formula": "Ag6SnTe4", "space_group": "Fmm2", "property": "lattice thermal conductivity", "of": {"temperature_K": 300}, "method": {"name": "the phonons' Boltzmann equation with three-phonon, four-phonon and isotope scattering but none by electrons, and wave-like tunnelling between branches, on forces from r²SCAN+rVV10", "program": "The DFT code, phono3py 4.13 and FourPhonon 1.3, with our own scripts for the force constants", "known_error": "In our tests near 300 K, some in PBEsol, crystals that were too anharmonic for this method or had imaginary modes came out at 0.3 to 4 times the measured value."}, "notes": ["The crystal is taken as perfectly ordered, and any mixing of its elements on one kind of site, as in a solid solution, would usually lower the conductivity, and greatly if their masses differ widely.", "An element's sites are numbered in the order in which the structure lists them.", "The supercells' electrons are smeared by 0.2 eV, which weakens any anomaly that comes from the Fermi surface.", "Wavevectors q are in the reciprocal axes of the conventional cell.", "The values leave out spin–orbit coupling.", "The remaining notes are on the crystal's structure and ground state.", "r²SCAN+rVV10 puts Cu's and Ag's filled d levels too high, so such a compound's gap is typically 0.6 to 1.1 eV too narrow, and can close."], "caution": "Some of these results are doubtful; see the notes after them.", "values": {"conductivity_W_per_m_K": null}, "structure": {"cell": {"a": 9.645, "b": 10.771, "c": 10.615}, "sites": [["Ag", "8b", 0.25, 0.25, 0], ["Ag", "8c", 0, 0.1394, 0.1121], ["Ag", "8d", 0.1472, 0, 0.8942], ["Sn", "4a", 0, 0, 0.4594], ["Te", "8c", 0, 0.2346, 0.8492], ["Te", "8d", 0.2411, 0, 0.644]], "relaxed_in": "r²SCAN+rVV10", "starting_structure": "a calculated one from the Alexandria database"}, "ground_state": {"method": "r²SCAN+rVV10", "program": "dft", "energy_above_hull_meV_per_atom": 75, "magnetic_order": "none"}, "notes_on_the_results": {"notes": ["The conductivity isn't settled, since in displacements as large as thermal motion's at 300 K the cubic forces are 32.6% of the harmonic ones, and we trust force constants of the lattice at rest only up to 30%. The fitted force constants give no imaginary phonon.", "Its phonons' widths are on average 33.0% of their frequencies, counting none as over 100%, where we trust this perturbation theory only up to 8%. The solution itself came to 0.26 W/(m K), as a mean over directions. That and the figures below may be far off, and count as no values. In our tests, crystals that were too anharmonic mostly came out at 0.4 to 0.9 times their measured conductivities, but CuI at 4 times. The force constants were fitted to the forces in 128 randomly displaced supercells, without the long-range forces of Born charges, which need a gap.", "By direction, the solution came to 0.29 W/(m K) along a, 0.24 along b and 0.26 along c.", "In r²SCAN+rVV10 the crystal has no gap, or one of under 0.1 eV. Heat that electrons carry, which is most of a good metal's, is left out, and so is their scattering of phonons. In our test, InAs, InSb and black phosphorus, whose calculated gaps are under 0.1 eV, came within 13% of their measured conductivities. Cu, TiC and θ-TaN came within 15% of the lattice's part in published calculations that have that scattering, but W was 4 times as high. Al was about 2 to 3.5 times as high as published even without it. TiN, HfN, TaC and NbC, which were checked for their high values, were 4 to 9 times as high as published lattice parts.", "The heat capacity is 1.63 MJ/(m³ K). In displacements as large as classical thermal motion's, the cubic forces are 33% of the harmonic ones. The strongest bonds set that figure, which says little of a loosely held atom. Over all the modes, most of which carry little heat, the phonons' widths are on average 33.0% of their frequencies. Four-phonon collisions make 30% of the scattering of those that carry the heat.", "Half of the heat is carried by phonons below 22 cm⁻¹, and nine tenths below 101, in a spectrum that reaches 160. Half is carried by free paths of over 1.2 nm, in modes that hold 0.90% of the heat capacity. Half is carried by phonons that are faster than 1.1 km/s, and half by those that live longer than 0.85 ps. These medians follow whichever modes still carry the heat, so more scattering can raise them.", "By frequency, in steps of 20 cm⁻¹ from zero, the shares of the heat are 47, 19, 8, 8, 8, 4 and 2%, with 4% above 140. By branch, counted from the lowest at each wavevector, the first 6 carry 21, 23, 13, 4, 1 and 2%, and the other 27 together 36%.", "These are the 8 modes with the largest shares of the heat on this mesh of 700 wavevectors, each with its number of equivalent wavevectors, its frequency, speed and lifetime, and their joint share: branch 3 at q = (1/7, 0, 0), ×2, 13 cm⁻¹, 2.5 km/s, 7.5 ps, 4.8%; branch 1 at q = (1/7, 0, 0), ×2, 6 cm⁻¹, 1.3 km/s, 25 ps, 4.3%; branch 2 at q = (0, 0, 1/5), ×2, 8 cm⁻¹, 1.2 km/s, 18 ps, 3.7%; branch 3 at q = (0, 1/5, 0), ×2, 18 cm⁻¹, 2.6 km/s, 3.1 ps, 2.9%; branch 2 at q = (1/7, 0, 0), ×2, 7 cm⁻¹, 1.4 km/s, 12 ps, 2.4%; branch 1 at q = (1/7, 0, 1/5), ×4, 10 cm⁻¹, 1.1 km/s, 7.5 ps, 2.2%; branch 2 at q = (1/7, 1/5, 1/5), ×8, 14 cm⁻¹, 1.2 km/s, 3.0 ps, 1.8%; branch 2 at q = (0, 1/5, 0), ×2, 9 cm⁻¹, 1.4 km/s, 6.3 ps, 1.7%. The modes nearest Γ also stand for the longer waves that the mesh misses, so their shares, and those of the lowest frequencies, depend on the mesh. The four-phonon rates are sampled at random, so the lifetime and share of a mode that is scattered mostly that way can be far off.", "It would be 16% higher without four-phonon scattering, the same with one isotope of each element, and the same by relaxation times. Tunnelling between modes gives 77% of it, or 0.20 W/(m K), which is left out of the shares of the heat above. Our own correction for the longest sound waves, which phono3py's mesh samples poorly, gives 3% of the conductivity. In grains of 100 nm, whose walls scatter every phonon, it is 0.26 W/(m K), or 100% as much. That includes 0.20 W/(m K) of tunnelling, which was calculated again with the walls' scattering added to the modes' widths. Of the heat in those grains, tunnelling aside, half is carried below 23 cm⁻¹ and nine tenths below 103, and the lowest three branches carry 54%. With tunnelling, the conductivity within such a grain is 0.29 W/(m K) along a, 0.24 along b and 0.25 along c. Tunnelling isn't calculated again for the mean values without four-phonon scattering and with one isotope of each element, but is held at 0.20 W/(m K).", "By the fitted force constants, the lowest optical mode at Γ is 27 cm⁻¹, with 78% of its kinetic energy on Ag (59% on Ag1 and 16% on Ag2) and 22% on Te (13% on Te1); and the lowest mode of the waves that double the cell, at the zone-boundary point q = (1, 0, 0), is 18 cm⁻¹, with 68% of its kinetic energy on Ag (40% on Ag1 and 25% on Ag3) and 32% on Te (31% on Te1). Under 40 cm⁻¹ the fit can be off by tens of cm⁻¹, and can hide a weak instability. A mode can be low because its atoms are heavy, so these shares needn't show which atom is held most loosely.", "At 300 K its phonons are strongly damped. Heat then also shifts their frequencies, which is left out, and can change the value by a third or more.", "A separate calculation of its harmonic spectrum, by frozen waves, found no imaginary mode at its own wavevectors."]}, "run_times": {"this_property": ["Drawing of randomly displaced supercells: 2 s on 4 vCPUs (AMD EPYC).", "r²SCAN+rVV10 single point, 132 runs: from 17 s (33 atoms, 24 k-points) to 2.0 min (55 atoms, 16 k-points) on 16 vCPUs, summing to 2.0 h.", "phono3py and FourPhonon, phonon Boltzmann transport with three-phonon scattering and randomly sampled four-phonon processes, after a fit of force constants to given forces (11 atoms, 700 three-phonon q-points): 3.6 min on 16 vCPUs (AMD EPYC).", "Together these used 33 vCPU-hours."]}}